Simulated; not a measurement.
{"property": "XPS core-level shifts at a defect", "host": "wurtzite GaN", "formula": "GaN", "space_group": "P6_3mc", "defect": "As on a site of N", "symbol": "As_N(0)", "charge": 0, "series": ["Core-level shifts of As in wurtzite GaN", "Core-level shifts of the host's atoms around a guest on a site of N in wurtzite GaN"], "method": "Every value is calculated by DFT, and not measured, in the plane-wave PAW program VASP 6.6.1. The cell has 156 sites, on a lattice from r²SCAN in our DFT code, with one mean-value k-point, a cutoff of 410 eV, a finer grid for the density than usual and the PAW files As_GW, Ga_d_GW and N. The start is the lowest state of this charge in an earlier search of many sites, shapes and spins, in r²SCAN and HSE06. Its relaxation is in the meta-GGA r²SCAN, as a closed shell. That state's bonds, charges and core levels are used to choose at most three atoms, within 5.5 Å of the defect. On that structure, r²SCAN, the screened hybrid HSE06 and the GGA PBEsol give each one's binding energy as the difference of two total energies (ΔSCF), without and with a whole core hole. Its electron leaves the cell, the valence electrons relax, and the atoms and the other core electrons are held. The hole has no spin, and there is no spin–orbit coupling. Such an energy holds a constant of the PAW file, so only its shift is given, from a reference in the same supercell. Our own code aligns each cell with the perfect one by its far atoms' core levels, and takes out the potential of a charged defect's images, as Kumagai and Oba's point charges (Phys. Rev. B 89, 195205) in the crystal's calculated static permittivity. Bader charges are from critic2, with the smooth valence density summed in the whole density's basins, so they can differ from all-electron ones. The warm-ups start from neutral atoms' density, which in a charged cell draws a harmless warning from VASP's mixer (BRMIX).", "definitions": "A positive shift is to a higher binding energy. It's that between two peaks of one sample, with one Fermi level, in the limit of few defects. A defect that moves the Fermi level also moves all the peaks together, which isn't counted. A charged defect's own potential is counted, with no screening by free carriers or by a nearby defect of the other sign. The initial-state part is from the Kohn–Sham core level in the ground state, and the screening part is the rest, which is negative where the electrons screen the hole better than at the reference. The final state is the one that an SCF with a closed shell reached, and there are no satellites, widths or intensities. Few atoms lie beside a dilute defect, so a shift doesn't show that its peak could be seen. A small v is a vacancy.", "lab_check": "This method missed its lab check, whose mark was a mean miss of 25%. On 36 shifts of a host's atom with one or two known bonds changed, r²SCAN's mean miss was 0.63 eV, or 56% of the measured shifts' mean size (59% in HSE06 and 52% in PBEsol). Of the 34 that were measured at 0.3 eV or more, it gave 33 the right sign and 1 almost no shift, but it gave the smaller shift of Si–H in silicon the wrong sign. All are lines of O, C, Si, Ge or As, so no metal's line was checked, and none was measured at a lone defect in a bulk crystal. They are of the same bond at a surface, at an interface or in a film, where its strain, screening and charge differ. Our shift was too large in 13 of the 14 where our defect was charged (mostly O–H), and too small in 15 of the 22 where it was neutral. On 6 shifts between two forms of a guest, mostly in heavily doped or implanted samples, r²SCAN's mean miss was 2.55 eV (89%), with every sign right. Most of that miss is from two shifts in SiO₂ between forms of opposite charge, which it made about 2.5 times too large.", "known_error": "In our tests in r²SCAN, a cell about twice as large moved 35 shifts at 16 charged defects by a mean 0.02 eV (1.5% of their mean size) and at most 0.08, and 12 shifts at 6 neutral ones by a mean 0.04 eV (6%) and at most 0.15, at a deep defect in silicon. A cutoff of 600 eV with harder PAW files for the light elements moved 20 shifts by a mean 0.01 eV (0.7%). Like atoms' core levels in the perfect cells differ by up to 0.04 eV, and mostly by under 0.01, so a shift of under 0.1 eV means little. Searching 61 defects again, with three times the random moves, found a lower state at 7 of their 183 stable charges (4%).", "notes": ["This PAW file for As freezes the shallow 3d shell that holds the hole, which can put its shifts off, above all beside O or F. "], "lines": [{"line": "As 3d", "atom": "As1", "which": "the defect's own As", "neighbours_in_r²SCAN": "4 Ga at 2.25 to 2.26 Å", "Bader_charge_in_r²SCAN_e": -0.95, "against": "the line of As_Ga(+2) in the same crystal", "shift_eV": {"r²SCAN": -5.09, "HSE06": -5.17, "PBEsol": -4.71}, "agreement_between_methods": "The three methods agree on the sign. They span 0.46 eV, or 9% of their mean size.", "parts_in_r²SCAN_eV": {"initial_state": -5.17, "screening": 0.08}, "alignment_and_images_included_in_r²SCAN_eV": -0.61, "reference_sites_in_r²SCAN": [{"neighbours": "4 N at 1.83 to 1.84 Å", "Bader_charge_e": 2.1}]}, {"line": "Ga 2p", "atom": "Ga3", "which": "the Ga whose bonds the defect changes most, or one of several such, which is on or near a site of its own, 2.3 Å from the nearest part of the defect", "neighbours_in_r²SCAN": "3 N at 1.94 Å and 1 As at 2.25 Å", "Bader_charge_in_r²SCAN_e": 1.41, "against": "the line of Ga in the perfect crystal", "shift_eV": {"r²SCAN": -0.14, "HSE06": -0.14, "PBEsol": -0.12}, "agreement_between_methods": "The three methods agree on the sign. They span 0.02 eV, or 15% of their mean size.", "parts_in_r²SCAN_eV": {"initial_state": 0.11, "screening": -0.25}, "alignment_and_images_included_in_r²SCAN_eV": 0.07, "reference_sites_in_r²SCAN": [{"neighbours": "4 N at 1.95 Å", "Bader_charge_e": 1.61}]}, {"line": "N 1s", "atom": "N18", "which": "of the N at and around the defect, the one with the largest initial-state shift, which is on or near a site of its own, 5.2 Å from the nearest part of the defect", "neighbours_in_r²SCAN": "4 Ga at 1.96 Å", "Bader_charge_in_r²SCAN_e": -1.63, "against": "the line of N in the perfect crystal", "shift_eV": {"r²SCAN": 0.03, "HSE06": 0.03, "PBEsol": 0.03}, "agreement_between_methods": "The three methods agree that it's within 0.1 eV of zero. They span 0.00 eV.", "parts_in_r²SCAN_eV": {"initial_state": 0.06, "screening": -0.03}, "alignment_and_images_included_in_r²SCAN_eV": 0.07, "reference_sites_in_r²SCAN": [{"neighbours": "4 Ga at 1.95 Å", "Bader_charge_e": -1.61}]}], "structure_in_r²SCAN": {"shape": "One As lies on a 4-fold site of N, with 4 Ga at 2.25 to 2.26 Å.", "largest_force_eV_per_Å": 0.03, "triplet_above_the_closed_shell_at_this_structure_and_k_point_eV": 2.99, "nearest_and_most_shifted_atoms": {"columns": "atom, x, y and z (Å from the defect's middle), Bader charge (e), and initial-state shift (eV; As 3d, Ga 2p and N 1s) from its own site in the perfect crystal, or for one of the defect's own atoms from its reference", "rows": ["As1 0.000 0.000 0.000 -0.95 -5.17", "Ga2 1.835 1.054 0.772 +1.41 +0.10", "Ga3 -1.837 1.054 0.770 +1.41 +0.11", "Ga4 -0.005 -2.119 0.769 +1.41 +0.10", "Ga5 -0.002 0.000 -2.262 +1.43 +0.10", "Ga6 -0.007 -0.004 3.218 +1.63 +0.14", "N7 1.641 0.946 -2.661 -1.61 -0.06", "N8 -0.002 -1.895 -2.663 -1.61 -0.06", "N9 -1.645 0.945 -2.663 -1.61 -0.05", "N10 -1.644 2.831 0.027 -1.61 -0.01", "N11 1.649 2.831 0.031 -1.61 -0.02", "N12 1.629 -2.843 0.028 -1.61 -0.02", "N13 -1.639 -2.838 0.023 -1.61 -0.01", "N14 3.282 0.007 0.029 -1.61 -0.01", "N15 -3.283 0.006 0.024 -1.61 +0.00", "N16 1.636 0.943 2.698 -1.61 -0.02", "Ga17 -3.185 -1.835 0.669 +1.62 +0.06", "N18 0.001 0.003 -5.164 -1.63 +0.06"]}, "references": {"As_Ga(+2)": "One As lies on a 4-fold site of Ga, with 4 N at 1.83 to 1.84 Å."}, "primitive_cell_Å": ["3.1839 0.0000 0.0000", "-1.5920 2.7574 0.0000", "0.0000 0.0000 5.1846"], "supercell_matrix": [[3, -1, 1], [-2, -3, 2], [1, -2, -2]], "nearest_image_Å": 12.6}, "run_times": ["r²SCAN relaxation in VASP, with core levels and a triplet's single point, 2 runs (156 atoms): 820 to 1,355 s each on 16 vCPUs (AMD EPYC, Intel Xeon).", "r²SCAN relaxation of the perfect cell in VASP, with core levels (156 atoms): 701 s on 16 vCPUs (AMD EPYC).", "r²SCAN single point in VASP, and its Bader charges in critic2, 3 runs (156 atoms): 484 to 637 s each on 16 vCPUs (AMD EPYC).", "r²SCAN single points without a core hole and with each, in VASP, from a semilocal warm-up, 4 runs (156 atoms): 970 to 2,197 s each on 16 vCPUs (AMD EPYC, Intel Xeon).", "HSE06 single point without a core hole, in VASP, from a semilocal warm-up, 3 runs (156 atoms): 2,065 to 3,015 s each on 16 vCPUs (AMD EPYC, Intel Xeon).", "HSE06 single point with a core hole, in VASP, from a semilocal warm-up, 6 runs (156 atoms): 1,604 to 3,219 s each on 16 vCPUs (AMD EPYC, Intel Xeon).", "PBEsol single points without a core hole and with each, in VASP, from a semilocal warm-up, 4 runs (156 atoms): 443 to 920 s each on 16 vCPUs (AMD EPYC).", "PBEsol single point without a core hole, in VASP, from a semilocal warm-up (156 atoms): 181 s on 16 vCPUs (Intel Xeon)."]}